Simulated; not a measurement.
{"formula": "LiCl3", "space_group": "P2_1/m", "property": "relaxed structure and formation energy", "method": {"name": "r²SCAN+rVV10", "program": "dft", "known_error": "On layered crystals in our tests, it missed measured formation enthalpies by 0.08 eV per atom and volumes by 1.9% on average. Its competing phases and elements may have used any of our builds. Put on one zero, their energies agreed within 0.13 meV per atom in nine of ten, but about one magnetic run in fifty ended in another state."}, "notes": ["The hull is built from a list of measured and predicted phases of these elements, in the same method. Most of those were relaxed by a learned potential and then loosely by DFT, which in a few left the potential's cell as it was.", "A label such as Cl1 counts that element's sites, in the structure's order.", "The formation energy is relative to bcc Li and Cl₂ molecules.", "Our list of phases has no other structure of this formula, so none was compared.", "The gap of a halide in r²SCAN+rVV10 is typically 25 to 35% too narrow, by our tests."], "caution": "Some of these results are doubtful; see the notes after them.", "values": {"formation_energy_eV_per_atom": -1.109, "energy_above_hull_meV_per_atom": 57, "cohesive_energy_eV_per_atom": 2.5, "band_gap_eV": 2.33, "gap_is_direct": false, "least_direct_gap_eV": 2.35, "density_g_per_cm3": 2.12, "volume_Å3_per_atom": 22.16, "magnetic_order": "none", "dimensions_of_bonding": 2, "is_polar": false, "nearest_neighbours_Å": {"Cl–Cl": 2.0, "Li–Cl": 2.4}, "neighbours": {"Li": "6 Cl (4 at 2.40 to 2.45 and 2 at 2.95 Å) [LiCl₆ octahedron, uneven bonds, angles 77 to 105°]", "Cl1": "1 Cl at 2.00 Å", "Cl2": "4 Li (2 at 2.40, 1 at 2.42 and 1 at 2.45 Å)", "Cl3": "1 Cl at 2.00 Å and 2 Li at 2.95 Å"}, "shortest_distances_of_other_pairs_Å": {"Li–Li": 3.21}, "lowest_mixture_of_other_formulas": [{"formula": "Cl2", "space_group": "Cmce", "share_of_atoms": 0.5, "formation_energy_eV_per_atom": -0.207, "structure_is_from": "the Materials Project"}, {"formula": "LiCl", "space_group": "Fm-3m", "share_of_atoms": 0.5, "formation_energy_eV_per_atom": -2.126, "structure_is_from": "the Materials Project"}], "energy_above_that_mixture_meV_per_atom": 57}, "structure": {"cell": {"a": 4.804, "b": 3.797, "c": 10.077, "beta": 105.31}, "sites": [["Li", "2e", 0.2166, 0.25, 0.446], ["Cl", "2e", 0.2453, 0.25, 0.9138], ["Cl", "2e", 0.6962, 0.25, 0.4029], ["Cl", "2e", 0.8488, 0.25, 0.7847]], "relaxed_in": "r²SCAN+rVV10", "before_relaxation": {"source": "a calculated one from the Alexandria database", "space_group": "P2_1/m", "cell": {"a": 4.666, "b": 4.233, "c": 12.388, "beta": 93.81}, "sites": [["Li", "2e", 0.2475, 0.25, 0.4833], ["Cl", "2e", 0.1916, 0.25, 0.8738], ["Cl", "2e", 0.7368, 0.25, 0.4249], ["Cl", "2e", 0.7754, 0.25, 0.8185]]}}, "notes_on_the_results": {"notes": ["DFT reaches this structure both by itself and after a learned potential has taken the relaxation's first steps. No distortion of lower symmetry was looked for, except any that an order of spins or orbitals brings, so the crystal may be unstable against one.", "The crystal's relaxation moved far from the starting structure.", "Through its 6 Cl, Li shares edges with 6 Li, and corners with 2 Li (Li–Cl–Li 160°).", "The strongest bonds, judged by their lengths, form layers and separate Cl₂ groups, and the shortest contact between those is Li–Cl at 2.95 Å.", "No moments survive from a start with parallel spins.", "The band gap is indirect, from a point near k = (0.17, 0, 0.33) to a point near k = (0.28, 0, 0.26). At their nearest, the two edges' k-points lie 0.15 Å⁻¹ apart. The least direct gap lies at a point near k = (0.22, 0, 0.33). Here k is in the reciprocal axes of the conventional cell."]}, "run_times": {"relaxation_and_ground_state": ["The learned potential PET-MAD, first guess at the structure, which DFT may not use (8 atoms): 12 s on 4 vCPUs (AMD EPYC).", "r²SCAN+rVV10 single point, 2 runs (8 atoms, spin-polarised): 11 s (50 k-points) and 15 s (36 k-points) on 4 vCPUs (Intel Xeon).", "r²SCAN+rVV10 relaxation, 3 runs (8 atoms): from 9 s (36 k-points, 4 steps) to 13 s (32 k-points, 10 steps) on 4 vCPUs (Intel Xeon), summing to 34 s.", "r²SCAN+rVV10 relaxation (8 atoms, 216 k-points, 2 steps): 6 s on 16 vCPUs (Intel Xeon).", "r²SCAN+rVV10 single point with band energies (8 atoms, 48 k-points, bands at 116 k-points): 3 s on 16 vCPUs (AMD EPYC).", "r²SCAN+rVV10 single point with band energies, 3 runs (8 atoms, 48 k-points): from 7 s (bands at 11 k-points) to 11 s (bands at 45 k-points) on 4 vCPUs (Intel Xeon), summing to 27 s.", "Together these used 9.0 vCPU-minutes."]}}